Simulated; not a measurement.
{"series": "Binding of NO₃⁻, to give Fe(II) with n × nitrate, at a net charge of +2 − n", "what_changes": "the number of ligands, n", "about": "These values are gathered from the members' own records, and the series may have further members that aren't given here. A pair of members is compared in the methods that have both. The methods disagree on it if two put it in opposite orders, each by more than any stated margin, and it's otherwise too close to tell if one is within that margin. Signs are counted likewise. A percentage is null where the mean size is within the margin. Agreement between methods doesn't show that they're right.", "quantities": [{"quantity": "log₁₀ K of binding, with 12 outer waters", "methods_and_checks": ["Single points in def2-TZVPD and SMD water, with any CCSD(T) in a local approximation (DLPNO) and near its basis limit, on B3LYP-D4's structures and vibrations of the lowest forms that a learned potential proposed, at 25 °C. Any CCSD(T) has ωB97M-V's outer waters. All methods share their arrangements, which scatter by about 6 kJ/mol a solute, so small differences between members may be chance. Against 553 binding constants that were measured, or follow from measured constants, ωB97M-V's values with 12 outer waters were 2.5 powers of ten off on average (50% of their mean size), with a mean error of +1.8. The other methods' average misses were: PBE0-D3(BJ) 3.3, r²SCAN-D4 2.9, CCSD(T) 2.5 (on 131). Between like-charged cases that differ only in the ion or the ligand, the 2741 changes were off by 67% of their measured mean size, and 92% of the 1754 of a power of ten or more had the right sign. Within one oxidation state, the 2708 changes were off by 67% of their measured mean size, and 92% of the 1736 of a power of ten or more had the right sign. The check of ωB97M-V, whose marks were 2 powers of ten, 50% and 85%, was missed."], "members": [{"member": "n = 1", "note": "[Fe(H₂O)₆]²⁺ + NO₃⁻ ⇌ [Fe(NO₃)(H₂O)₅]⁺ + H₂O.", "ωB97M-V": -1.1, "PBE0-D3(BJ)": -0.9, "r²SCAN-D4": -0.8}, {"member": "n = 2", "note": "[Fe(NO₃)(H₂O)₅]⁺ + NO₃⁻ ⇌ [Fe(NO₃)₂(H₂O)₃] + 2 H₂O.", "ωB97M-V": 2.6, "PBE0-D3(BJ)": 3.5, "r²SCAN-D4": 4.8}], "agreement": {"margin": 0.5, "all methods": {"on_each_member's_sign": {"agree": 2, "disagree": 0}, "on_each_pair's_order": {"agree": 1, "disagree": 0}}, "PBE0-D3(BJ) against ωB97M-V": {"on_each_member's_sign": {"agree": 2, "disagree": 0}, "on_each_pair's_order": {"agree": 1, "disagree": 0}, "mean_difference": 0.55, "mean_absolute_difference_as_percent_of_the_mean_size": 29.7, "mean_absolute_difference_in_changes_between_members_as_percent_of_their_mean_size": 18.9}, "r²SCAN-D4 against ωB97M-V": {"on_each_member's_sign": {"agree": 2, "disagree": 0}, "on_each_pair's_order": {"agree": 1, "disagree": 0}, "mean_difference": 1.25, "mean_absolute_difference_as_percent_of_the_mean_size": 67.6, "mean_absolute_difference_in_changes_between_members_as_percent_of_their_mean_size": 51.4}}}, {"quantity": "log₁₀ K of binding, with no outer waters", "methods_and_checks": ["Single points in def2-TZVPD and SMD water, with any CCSD(T) in a local approximation (DLPNO) and near its basis limit, on B3LYP-D4's structures and vibrations of the lowest forms that a learned potential proposed, at 25 °C. Each species' form was chosen by ωB97M-V, allowing for outer waters, and so needn't be its lowest without them, or in another method. Against 553 binding constants that were measured, or follow from measured constants, ωB97M-V's values with no outer waters were 9.3 powers of ten off on average (185% of their mean size), with a mean error of +9.3. The other methods' average misses were: PBE0-D3(BJ) 10.0, r²SCAN-D4 10.1, LC-ωPBE-D3(BJ) 10.4, CCSD(T) 9.1 (on 188). Between like-charged cases that differ only in the ion or the ligand, the 2741 changes were off by 121% of their measured mean size, and 93% of the 1754 of a power of ten or more had the right sign. Within one oxidation state, the 2708 changes were off by 120% of their measured mean size, and 93% of the 1736 of a power of ten or more had the right sign. The check of ωB97M-V, whose marks were 2 powers of ten, 50% and 85%, was missed."], "members": [{"member": "n = 1", "note": "[Fe(H₂O)₆]²⁺ + NO₃⁻ ⇌ [Fe(NO₃)(H₂O)₅]⁺ + H₂O.", "ωB97M-V": 1.6, "PBE0-D3(BJ)": 1.6, "r²SCAN-D4": 2.3, "LC-ωPBE-D3(BJ)": 1.2}, {"member": "n = 2", "note": "[Fe(NO₃)(H₂O)₅]⁺ + NO₃⁻ ⇌ [Fe(NO₃)₂(H₂O)₃] + 2 H₂O.", "ωB97M-V": 2.8, "PBE0-D3(BJ)": 2.1, "r²SCAN-D4": 4.3, "LC-ωPBE-D3(BJ)": 2.7}], "agreement": {"margin": 0.5, "all methods": {"on_each_member's_sign": {"agree": 2, "disagree": 0}, "on_each_pair's_order": {"agree": 0, "disagree": 0, "too_close_to_tell": 1}}, "PBE0-D3(BJ) against ωB97M-V": {"on_each_member's_sign": {"agree": 2, "disagree": 0}, "on_each_pair's_order": {"agree": 0, "disagree": 0, "too_close_to_tell": 1}, "mean_difference": -0.35, "mean_absolute_difference_as_percent_of_the_mean_size": 15.9, "mean_absolute_difference_in_changes_between_members_as_percent_of_their_mean_size": 58.3}, "r²SCAN-D4 against ωB97M-V": {"on_each_member's_sign": {"agree": 2, "disagree": 0}, "on_each_pair's_order": {"agree": 1, "disagree": 0}, "mean_difference": 1.1, "mean_absolute_difference_as_percent_of_the_mean_size": 50.0, "mean_absolute_difference_in_changes_between_members_as_percent_of_their_mean_size": 66.7}, "LC-ωPBE-D3(BJ) against ωB97M-V": {"on_each_member's_sign": {"agree": 2, "disagree": 0}, "on_each_pair's_order": {"agree": 1, "disagree": 0}, "mean_difference": -0.25, "mean_absolute_difference_as_percent_of_the_mean_size": 11.4, "mean_absolute_difference_in_changes_between_members_as_percent_of_their_mean_size": 25.0}}}, {"quantity": "the product's shortest bond from the centre to that ligand, in Å", "methods_and_checks": ["B3LYP-D4 in C-PCM water, with no outer waters. Each species' form was chosen by ωB97M-V, allowing for outer waters, and so needn't be its lowest without them, or in another method."], "members": [{"member": "n = 1", "note": "In [Fe(NO₃)(H₂O)₅]⁺.", "B3LYP-D4": 2.176}, {"member": "n = 2", "note": "In [Fe(NO₃)₂(H₂O)₃].", "B3LYP-D4": 2.223}]}]}